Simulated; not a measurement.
{"formula": "CsUO2(NO3)3", "space_group": "R-3c", "property": "spin–orbit splittings at the band edges", "method": {"name": "r²SCAN with spin–orbit coupling", "program": "dft", "known_error": "In our tests on 11 semiconductors with no atom heavier than tellurium, r²SCAN's split-off energies were typically 5% under the measured ones (in Carrier and Wei, arXiv:cond-mat/0403409), while its gaps are usually too narrow, and its spin splittings have had only one test against measurement (Sakano et al., arXiv:1205.3005)."}, "notes": ["The bands, and so the gap, were made self-consistent with spin–orbit coupling, with no atom moved.", "The crystal has an inversion, which with time reversal keeps every level twofold, so no band's spins are split.", "Coordinates of k are in the reciprocal axes of the conventional cell.", "The remaining notes are on the crystal's structure and ground state.", "Where empty 5f levels set the gap, that in r²SCAN can be far narrower than a hybrid functional's, and we haven't tested it against measurement.", "With spin–orbit coupling a gap in r²SCAN is usually too narrow, so it needn't be nearer the real one than the gap without."], "values": {"r²SCAN_gap_without_the_coupling_eV": 3.08, "r²SCAN_gap_with_the_coupling_eV": 2.72, "valence_top_at": "Γ", "conduction_bottom_at": "zone-boundary point k = (0, 0.5, 1)", "valence_spin_splitting_meV": 0, "valence_spin_splitting_coefficient_α_eV_Å": 0, "conduction_spin_splitting_meV": 0, "conduction_spin_splitting_coefficient_α_eV_Å": 0}, "structure": {"cell": {"a": 9.688, "c": 19.514}, "sites": [["Cs", "6b", 0, 0, 0], ["U", "6a", 0, 0, 0.25], ["N", "18e", 0.3012, 0, 0.25], ["O", "12c", 0, 0, 0.1595], ["O", "18e", 0.4262, 0, 0.25], ["O", "36f", 0.0384, 0.4999, 0.9123]], "relaxed_in": "r²SCAN", "starting_structure": "a calculated one from the Materials Project"}, "ground_state": {"method": "r²SCAN", "program": "dft", "energy_above_hull_meV_per_atom": 0, "magnetic_order": "none"}, "notes_on_the_results": {"notes": ["Without the coupling, neither edge is a threefold level that lies clear of the other bands, so no split-off energy is given."]}, "run_times": {"this_property": ["r²SCAN+SOC single point with band energies (32 atoms, 3×3×3 k-mesh, with a search for the band edges over many further k-points): 5.8 min on 16 vCPUs (AMD EPYC)."]}}